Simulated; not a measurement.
{"formula": "La3Pd2Sn7", "space_group": "Cmmm", "property": "Bader charges", "method": {"name": "r²SCAN, with Bader's analysis of the density", "program": "our DFT code", "known_error": "In our tests on over 100 crystals, our DFT code's and VASP's mean charges of an element differed by 0.01 e in the median, and by about 0.3 e at most, in perchlorates, where our DFT code's match a calculation with all the electrons."}, "notes": ["Sites are numbered by element in the order of the structure's list, and are given only where an element's atoms differ by 0.05 e or more.", "A Bader charge is not an oxidation state: in a salt it's usually smaller, and in an alloy it also counts how the atoms share the space.", "Our own script averages the atoms' charges, and gives any maximum of the density on a bond between two like atoms of a non-metal or metalloid to those atoms.", "Electrons between the atoms, as in an electride, count as an atom's unless the density has a maximum there.", "The values leave out spin–orbit coupling."], "values": {"mean_charges_e": {"La": 1.45, "Pd": -0.97, "Sn": -0.34}, "charges_of_unlike_sites_e": {"La1": 1.36, "La2": 1.49, "Sn1": -0.38, "Sn2": -0.69, "Sn3": -0.16, "Sn4": -0.16}, "mean_basin_volumes_Å3": {"La": 24.4, "Pd": 22.6, "Sn": 27.9}}, "structure": {"cell": {"a": 4.698, "b": 28.42, "c": 4.694}, "sites": [["La", "2a", 0, 0, 0], ["La", "4j", 0, 0.3171, 0.5], ["Pd", "4i", 0, 0.1298, 0], ["Sn", "2c", 0.5, 0, 0.5], ["Sn", "4i", 0, 0.2214, 0], ["Sn", "4i", 0, 0.4136, 0], ["Sn", "4j", 0, 0.086, 0.5]], "relaxed_in": "r²SCAN", "starting_structure": "a calculated one from the Alexandria database"}, "ground_state": {"method": "r²SCAN", "program": "our DFT code", "energy_above_hull_meV_per_atom": 10, "magnetic_order": "none"}, "run_times": {"this_property": ["Our DFT code, r²SCAN single point with Bader charges (12 atoms, 288 k-points): 24 s on 16 vCPUs (AMD EPYC)."]}}